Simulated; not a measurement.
{"formula": "K3Yb(SO4)3", "space_group": "Cc", "property": "band gap", "method": {"name": "HSE06, without phonons or spin–orbit coupling", "program": "dft", "known_error": "We have no test on such magnets, and in our tests on 44 magnetic insulators of 3d metals HSE06 missed the measured gap by 0.7 eV on average."}, "notes": ["Spin–orbit coupling, which is left out, splits a partly filled f shell, and may change this gap markedly.", "Coordinates of k are in the reciprocal axes of the conventional cell.", "The remaining notes are on the crystal's structure and ground state.", "r²SCAN binds trivalent Yb too weakly, by about 0.6 eV for each Yb atom beyond its usual error, and divalent YbCl₂ by 0.4, in our tests against measurement. It also puts Yb's filled 4f levels too high, which narrows the gap of a compound of divalent Yb or closes it.", "r²SCAN can choose the wrong magnetic order, or give one to a crystal that really has none."], "caution": "The crystal's structure or ground state is in some doubt; see the notes after the results.", "structure": {"cell": {"a": 10.318, "b": 14.966, "c": 9.028, "beta": 124.23}, "sites": [["K", "4a", 0, 0.018, 0], ["K", "4a", 0.0975, 0.4363, 0.9063], ["K", "4a", 0.139, 0.2444, 0.2454], ["Yb", "4a", 0.3298, 0.1584, 0.8912], ["S", "4a", 0.2453, 0.357, 0.6268], ["S", "4a", 0.3202, 0.0603, 0.5216], ["S", "4a", 0.4927, 0.31, 0.2406], ["O", "4a", 0.0662, 0.1461, 0.6567], ["O", "4a", 0.0808, 0.3335, 0.4787], ["O", "4a", 0.1222, 0.1918, 0.9359], ["O", "4a", 0.1588, 0.0622, 0.3628], ["O", "4a", 0.247, 0.4436, 0.7036], ["O", "4a", 0.3051, 0.2874, 0.7695], ["O", "4a", 0.322, 0.0681, 0.6872], ["O", "4a", 0.3399, 0.3561, 0.5524], ["O", "4a", 0.357, 0.3598, 0.2062], ["O", "4a", 0.3918, 0.0296, 0.0367], ["O", "4a", 0.4162, 0.1303, 0.5155], ["O", "4a", 0.4482, 0.2166, 0.175]], "relaxed_in": "r²SCAN", "starting_structure": "a calculated one from the Materials Project"}, "values": {"band_gap_eV": 4.37, "gap_type": "direct", "valence_top_at": "Γ", "conduction_bottom_at": "Γ", "least_direct_gap_eV": 4.37, "band_gap_with_spin_orbit_eV": null}, "ground_state": {"method": "r²SCAN", "program": "dft", "energy_above_hull_meV_per_atom": 0, "band_gap_eV": 0.89, "band_gap_with_spin_orbit_eV": 0.75, "magnetic_order": "ferromagnetic", "kind_of_order_is_decided_in_this_method": false}, "notes_on_the_results": {"notes": ["Both edges belong to the minority spin.", "The valence bands are as high at a point near k = (0.5, 0, −0.5), to within 0.01 eV.", "HSE06 with spin–orbit coupling isn't set up here for magnets. The change that the coupling makes in r²SCAN would leave a gap of 4.24 eV, but what it does to this partly filled shell there needn't hold in HSE06.", "The remaining notes are on the crystal's structure and ground state.", "Learned potentials relaxed some other structures of this formula and put them higher, and DFT didn't calculate them, so one may still be lower.", "The magnetic order is undecided, since the lowest states are too close to rank with confidence.", "The ground state's band edges weren't searched for again with spin–orbit coupling, so its gap with that may be too wide."]}, "run_times": {"this_property": ["HSE06 single point with band energies (38 atoms, 16 k-points, bands at 2 k-points, spin-polarised): 15 min on 32 vCPUs (AMD EPYC)."]}}